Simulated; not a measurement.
{"formula": "Ti3Rh3Ga2", "space_group": "R3m", "property": "a calculation that gave no result", "of": {"calculation": "magnetocrystalline anisotropy", "settings": {"functional": "r2SCAN", "self-consistent": false}}, "method": {"name": "magnetocrystalline anisotropy, for the crystal as relaxed in r²SCAN", "program": "dft"}, "notes": ["The remaining notes are on the crystal's structure and ground state.", "r²SCAN can give a metal moments that are too large, or that the real one lacks, and can choose the wrong order."], "caution": "The crystal's structure or ground state is in some doubt; see the notes after the results.", "structure": {"cell": {"a": 4.332, "c": 21.368}, "sites": [["Ti", "3a", 0, 0, 0], ["Ti", "3a", 0, 0, 0.1264], ["Ti", "3a", 0, 0, 0.5046], ["Rh", "3a", 0, 0, 0.3762], ["Rh", "3a", 0, 0, 0.6276], ["Rh", "3a", 0, 0, 0.8777], ["Ga", "3a", 0, 0, 0.254], ["Ga", "3a", 0, 0, 0.7499]], "relaxed_in": "r²SCAN", "starting_structure": "a calculated one from the Alexandria database"}, "ground_state": {"method": "r²SCAN", "program": "dft", "energy_above_hull_meV_per_atom": 15, "magnetic_order": "ferromagnetic", "kind_of_order_is_decided_in_this_method": false}, "notes_on_the_results": {"notes": ["The anisotropy is not settled, since the spins' response to spin–orbit coupling could not be solved.", "The remaining notes are on the crystal's structure and ground state.", "The magnetic order is undecided, since the lowest states are too close to rank with confidence."]}, "run_times": {"this_calculation": ["r²SCAN single point with force-theorem magnetic anisotropy, stopped by an error (8 atoms, 392 k-points, spin-polarised): 55 s on 16 vCPUs (Intel Xeon)."]}}